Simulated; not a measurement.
{"formula": "Mg2ZnF6", "space_group": "Pnnm", "property": "electronic permittivity and Born charges", "method": {"name": "HSE06 perturbation theory, with the ions held, on the structure from r²SCAN", "program": "dft", "known_error": "In our tests of HSE06 on 19 crystals without moments, the electronic permittivity was typically 2% from the measured one, and at worst 35% too low."}, "notes": ["The indices and the reflectance, at normal incidence, hold well below the gap and above the vibrations, and the polarisability is by Clausius and Mossotti's relation. A single permittivity is a mean over directions, and the single index and the reflectance follow from the mean electronic permittivity. The principal indices are listed lowest first, and the birefringence is their spread.", "Tensors have x along a and y in the plane of a and b, and a Born tensor is that of the atom at its site's listed position, with a row for each direction of the field. An element's sites are numbered in the structure's order.", "The structure's stability wasn't tested in HSE06.", "The remaining notes are on the crystal's structure and ground state.", "The gap of a halide in r²SCAN is typically 25 to 35% too narrow, by our tests."], "values": {"electronic_permittivity": 2.0, "refractive_index": 1.41, "principal_refractive_indices": [1.392, 1.42, 1.429], "birefringence": 0.037, "reflectance_below_the_gap": 0.029, "electronic_polarisability_Å3_per_formula_unit": 6.18, "electronic_permittivity_tensor": [[1.94, 0, 0], [0, 2.04, 0], [0, 0, 2.02]], "born_charges_e": [{"site": "Mg", "mean": 2.03, "tensor": [[1.91, 0.04, 0], [0, 2.12, 0], [0, 0, 2.06]]}, {"site": "Zn", "mean": 2.15, "tensor": [[1.92, 0.08, 0], [0.03, 2.3, 0], [0, 0, 2.25]]}, {"site": "F1", "mean": -1.01, "tensor": [[-0.83, 0.08, 0], [0.02, -1.18, 0], [0, 0, -1.03]]}, {"site": "F2", "mean": -1.05, "tensor": [[-1.02, 0.08, -0.29], [0.07, -1.05, -0.09], [-0.27, -0.08, -1.08]]}]}, "structure": {"cell": {"a": 4.604, "b": 5.205, "c": 8.642}, "sites": [["Mg", "4e", 0, 0, 0.1838], ["Zn", "2c", 0, 0.5, 0], ["F", "4g", 0.2016, 0.1639, 0], ["F", "8h", 0.2352, 0.6731, 0.1721]], "relaxed_in": "r²SCAN", "starting_structure": "a calculated one from the Alexandria database"}, "ground_state": {"method": "r²SCAN", "program": "dft", "energy_above_hull_meV_per_atom": 45, "magnetic_order": "none"}, "run_times": {"this_property": ["HSE06 single point (18 atoms, 18 k-points): 7 s on 16 vCPUs (AMD EPYC).", "HSE06 DFPT permittivity and Born charges with their ground state (18 atoms, 18 k-points, further k-points of its own for the field's response): 66 s on 16 vCPUs (Intel Xeon).", "Together these used 19 vCPU-minutes."]}}